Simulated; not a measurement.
{"formula": "Ca3SeS2", "space_group": "P-3m1", "property": "point defect", "of": {"defect": "Se vacancy"}, "method": {"name": "HSE06 supercell at one k-point, with the atoms held where r²SCAN left them after a search in PBEsol, and corrected for its size", "program": "VASP 6.6.1, with our DFT code for the band gap and the permittivities, and pydefect 0.10.1 for the correction", "known_error": "Seven anion vacancies' levels were 0.5 eV from measured ones on average."}, "notes": ["Charges from +2 to 0 were calculated, in a supercell of 54 atoms whose images lie 12.2 Å apart. There, at one mean-value k-point, away from Γ, VASP relaxed seven defect structures with PBEsol, and then, with r²SCAN, the best at each charge that the defect held. A relaxation stops, often at its first step in the second functional, once it is predicted to gain under 4 meV more in the first or 8 meV in the second, and that gain is counted. One that runs out of steps may have up to 50 meV left. The size correction (after Kumagai and Oba) uses a static permittivity of 10.9 to 11.0 by axis.", "The remaining notes are on the crystal's structure and ground state.", "The gap in r²SCAN is typically 20 to 30% too narrow, by our tests."], "caution": "Some of these results are doubtful; see the notes after them.", "structure": {"cell": {"a": 4.083, "c": 10.008}, "sites": [["Ca", "1a", 0, 0, 0], ["Ca", "2d", "1/3", "2/3", 0.3255], ["Se", "1b", 0, 0, 0.5], ["S", "2d", "1/3", "2/3", 0.8372]], "relaxed_in": "r²SCAN", "starting_structure": "a calculated one from the Open Quantum Materials Database"}, "values": {"host_band_gap_eV": 3.11, "stable_charges": [2, 1, 0], "further_charges_may_be_stable": true, "transition_levels": [{"charges": "+2/+1", "above_valence_band_eV": 1.57, "below_conduction_band_eV": 1.54}, {"charges": "+1/0", "above_valence_band_eV": 2.55, "below_conduction_band_eV": 0.56}]}, "ground_state": {"method": "r²SCAN", "program": "our DFT code", "energy_above_hull_meV_per_atom": 7, "magnetic_order": "none"}, "notes_on_the_results": {"notes": ["VASP then ran HSE06 on three of the defect's structures and on the perfect cell, with the atoms held. Those are the states that were stable in r²SCAN or might become so, and the hybrid hasn't tested any other charge. The valence-band top is the perfect cell's highest level, moved by r²SCAN's step from its k-point to the true top, and the gap of 3.1 eV is HSE06's by our DFT code.", "As the Fermi level rises through the gap, the defect's charge goes from +2 to +1, then 0. (+2/+1) lies 1.57 eV above the valence-band top and 1.54 eV below the conduction-band bottom. (+1/0) lies 2.55 eV above the valence-band top and 0.56 eV below the conduction-band bottom. No negative state was found to be stable in the gap.", "Counting from the valence-band top, the study from r²SCAN's energies, in the same gap, has (+2/+1) at 1.52 eV; (+1/0) at 2.58 eV.", "At a charge of +2, its 6 nearest Ca (at first 2.93 Å away) move about 0.2 Å outwards. At a charge of +1, with one unpaired electron and 66% of the atoms' spin on six Ca, its 6 nearest Ca (at first 2.93 Å away) move about 0.05 Å outwards. At a charge of 0, its 6 nearest Ca (at first 2.93 Å away) move about 0.05 Å inwards.", "No run was made at a negative charge, since the search stops where PBEsol shows no level of the defect's own for more electrons, so such a state isn't ruled out.", "HSE06 often makes so wide a gap too narrow, by a few tenths of an eV or, in the widest, by over 2 eV, so levels may lie further from one edge or both than is given, and one just inside the true gap may be missed."]}, "run_times": {"this_property": ["Our DFT code, r²SCAN single point (6 atoms, 72 k-points): 5 s on 4 vCPUs (Intel Xeon).", "Our DFT code, HSE06 single point (6 atoms, 72 k-points): 17 s on 16 vCPUs (AMD EPYC).", "Our DFT code, r²SCAN single point with band energies (6 atoms, 144 k-points, bands at 4 k-points): 5 s on 4 vCPUs (Intel Xeon).", "Our DFT code, r²SCAN DFPT Γ-point phonons, permittivity and Born charges with their ground state (6 atoms, 72 k-points, further k-points of its own for the field's response): 41 s on 4 vCPUs (Intel Xeon).", "pydefect, finite-size charge corrections, 8 runs: 2 to 3 s each on 4 vCPUs, summing to 21 s.", "Its runs, timed or not, include those on the perfect crystal, and the semilocal search for the defect's structures."]}}